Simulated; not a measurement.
{"formula": "MnNbSe4", "space_group": "P2/m", "property": "band gap", "method": {"name": "HSE06, without phonons or spin–orbit coupling", "program": "dft", "known_error": "In our tests HSE06 left no gap in two magnets that are measured to have one of about 1 eV or more."}, "notes": ["The calculation keeps the crystal's symmetry, so it could miss a gap that needs orbitals or charges to order, or atoms to pair.", "Spin–orbit coupling, which is left out, can open a gap in a partly filled 4d or 5d shell.", "The remaining notes are on the crystal's structure and ground state.", "Without a U, r²SCAN+rVV10 can turn an insulating sulfide or selenide with moments into a metal, as r²SCAN did GaV₄S₈ in our tests, though most such metals had no gap in HSE06 either.", "r²SCAN+rVV10 can give a metal moments that are too large, or that the real one lacks, and can choose the wrong order."], "structure": {"cell": {"a": 6.24, "b": 3.568, "c": 6.025, "beta": 90.11}, "sites": [["Mn", "1a", 0, 0, 0], ["Nb", "1e", 0.5, 0.5, 0], ["Se", "2m", 0.3264, 0, 0.7426], ["Se", "2n", 0.1639, 0.5, 0.2448]], "relaxed_in": "r²SCAN+rVV10", "starting_structure": "a calculated one from the Alexandria database"}, "values": {"band_gap_eV": 0.0}, "ground_state": {"method": "r²SCAN+rVV10", "program": "dft", "energy_above_hull_meV_per_atom": 58, "band_gap_eV": 0.0, "magnetic_order": "ferromagnetic"}, "notes_on_the_results": {"notes": ["It isn't counted as a half-metal in HSE06: the minority spin has a gap of 0.28 eV, but the Fermi level lies at or beyond its upper edge."]}, "run_times": {"this_property": ["HSE06 single point with band energies, 2 runs (6 atoms, 128 k-points, bands at 6 k-points, spin-polarised): 37 to 38 s each on 16 vCPUs (AMD EPYC).", "PBEsol+U single point, 6 runs (6 atoms, 16 k-points, spin-polarised): 5 to 8 s each on 4 vCPUs (Intel Xeon), summing to 39 s.", "PBEsol+U search for the lowest filling of the orbitals (6 atoms, 16 k-points, spin-polarised, light settings): 95 s on 4 vCPUs (Intel Xeon).", "Together these used 29 vCPU-minutes."]}}